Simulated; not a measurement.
{"formula": "La7HgBr12", "space_group": "R-3", "property": "band gap", "method": {"name": "HSE06, without phonons or spin–orbit coupling, but for the values that name the coupling", "program": "dft", "known_error": "We have no test on such magnets, and in our tests on 44 magnetic insulators of 3d metals HSE06 missed the measured gap by 0.7 eV on average."}, "notes": ["Whether the gap is direct is judged in the zone of the magnetic cell, which is twice as large as the crystal's primitive cell and folds its bands.", "That is with the moments along c, and is only an estimate, since a magnet's band edges may be other states in the two methods.", "The remaining notes are on the crystal's structure and ground state.", "r²SCAN+rVV10 can choose the wrong magnetic order, or give one to a crystal that really has none."], "caution": "The crystal's structure or ground state is in some doubt; see the notes after the results.", "structure": {"cell": {"a": 16.117, "c": 9.032}, "sites": [["La", "3a", 0, 0, 0], ["La", "18f", 0.0479, 0.1725, 0.2994], ["Hg", "3b", 0, 0, 0.5], ["Br", "18f", 0.0408, 0.5987, 0.1579], ["Br", "18f", 0.0548, 0.1974, 0.8587]], "relaxed_in": "r²SCAN+rVV10", "starting_structure": "a calculated one from the Alexandria database"}, "values": {"band_gap_eV": 0.14, "gap_type": "indirect", "least_direct_gap_eV": 0.18, "band_gap_with_spin_orbit_eV": 0.13, "sizes_of_the_largest_moments_within_atomic_spheres_μB": {"La": 0.5}}, "ground_state": {"method": "r²SCAN+rVV10", "program": "dft", "energy_above_hull_meV_per_atom": 45, "band_gap_eV": 0.23, "band_gap_with_spin_orbit_eV": 0.22, "magnetic_order": "antiferromagnetic", "kind_of_order_is_decided_in_this_method": false}, "notes_on_the_results": {"notes": ["The gap with spin–orbit coupling is HSE06's, less the 0.01 eV that the coupling takes from the gap in r²SCAN+rVV10 on this structure.", "The coupling changes the ground state's gap by at most a third, and on average narrows its direct gaps by under a third of the least one, so the bands are taken not to be inverted by it.", "The remaining notes are on the crystal's structure and ground state.", "The ground state's band edges weren't searched for again with spin–orbit coupling, so its gap with that may be too wide."]}, "run_times": {"this_property": ["HSE06 single point with band energies, 4 runs (40 atoms, 4 k-points, spin-polarised): from 88 s (bands at 3 k-points) to 9.5 min (bands at 19 k-points) on 32 vCPUs (Intel Xeon), summing to 17 min."]}}